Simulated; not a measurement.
{"formula": "NaAgSnCl6", "space_group": "P-31c", "property": "refractive index and optical absorption", "method": {"name": "r²SCAN+rVV10 by independent particles, moved to HSE06's gap, without excitons, local fields, phonons or spin–orbit coupling", "program": "dft", "known_error": "In our tests on 54 crystals with direct gaps over 1.2 eV, it missed the refractive index measured below the gap by 3% on average, while Abbe numbers were about a quarter too high, and absorption near the edge was often only half the measured."}, "notes": ["The onsets share the error of HSE06's gap. In our tests on 80 compounds of Cu or Ag, HSE06 missed the measured gap by 0.35 eV on average, and was usually too narrow.", "The remaining notes are on the crystal's structure and ground state.", "r²SCAN+rVV10 puts Cu's and Ag's filled d levels too high, so such a compound's gap is typically 1 to 2 eV too narrow, and can close."], "values": {"refractive_index_at_long_wavelengths": 1.89, "electronic_permittivity": 3.57, "refractive_index_at_589_nm": 1.96, "refractive_index_at_589_nm_by_polarisation": {"across c": 1.95, "along c": 1.97}, "birefringence_at_long_wavelengths": 0.006, "birefringence_at_589_nm": 0.014, "abbe_number": 15, "onset_of_direct_absorption_at_1_per_μm_eV": 3.3, "onset_above_band_gap_eV": 0.45, "onset_of_direct_absorption_at_10_per_μm_eV": 3.48, "direct_absorption_at_589_nm_per_μm": 0, "efficiency_of_an_ideal_solar_cell_0.5_μm_thick_by_direct_absorption_percent": 2.5}, "structure": {"cell": {"a": 6.631, "c": 11.56}, "sites": [["Na", "2c", "1/3", "2/3", 0.25], ["Ag", "2b", 0, 0, 0], ["Sn", "2d", "2/3", "1/3", 0.25], ["Cl", "12i", 0.0318, 0.3626, 0.6271]], "relaxed_in": "r²SCAN+rVV10", "starting_structure": "a calculated one from the Alexandria database"}, "ground_state": {"method": "r²SCAN+rVV10", "program": "dft", "energy_above_hull_meV_per_atom": 15, "magnetic_order": "none"}, "notes_on_the_results": {"notes": ["Every transition is moved up by 0.94 eV, which makes the least direct gap 2.85 eV, as in HSE06. That is also its band gap.", "The transition across r²SCAN+rVV10's least direct gap, at Γ, is forbidden or nearly so: its Kane energy 2|p|²/m is under 0.01 eV. The first transition at that point whose mean Kane energy is 1 eV or more lies 1.24 eV higher.", "Direct absorption that is under 1 per μm, but can still matter in a thick piece, begins at the least direct gap of 2.85 eV.", "The polarisations' onsets lie close together: their spread, from where one reaches 1 per μm to where all do, is 0.04 eV.", "Up to 10 eV, the mean ε₂, smoothed by 0.1 eV, has peaks of 2.8 at 3.6 eV, 1.3 at 5.1 eV, 1.2 at 6.2 eV and 7.0 at 7.8 eV.", "Sunlight (AM1.5G) offers 2.7 mA/cm² above the band gap of 2.85 eV, of which a film 500 nm thick on a mirror, with no reflection at its front, absorbs 1.1. With only the radiative loss of a perfect absorber with that gap, a film's efficiency would be 2.5%."]}, "run_times": {"this_property": ["HSE06 single point with band energies (18 atoms, 32 k-points, bands at 1 k-point): 16 s on 16 vCPUs (AMD EPYC).", "r²SCAN+rVV10 single point with independent-particle optics (18 atoms, 48 k-points, 165 bands, k·p interpolation between the k-points): 37 s on 4 vCPUs (AMD EPYC).", "r²SCAN+rVV10 single point with independent-particle optics (18 atoms, 48 k-points, 1 k-point for the optics, 32 empty bands): 21 s on 4 vCPUs (AMD EPYC).", "Together these used 8.1 vCPU-minutes."]}}